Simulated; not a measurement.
{"formula": "NiMn10N8", "space_group": "C2/m", "property": "altermagnetism and spin splitting", "method": {"name": "r²SCAN", "program": "dft", "known_error": "Its classing of a given order agreed with a second analysis for all 137 antiferromagnets in our tests, so it is as sure as the calculated order and structure."}, "notes": ["These values belong to the calculated collinear order, which may well not be the real one, and another order would have others.", "The remaining notes are on the crystal's structure and ground state.", "r²SCAN can give a metal moments that are too large, or that the real one lacks, and can choose the wrong order.", "r²SCAN's large moments on Mn made several metals' volumes over 5% too large in our tests."], "values": {"is_altermagnet": false, "largest_spin_moment_within_a_sphere_μB": 3.32}, "structure": {"cell": {"a": 14.703, "b": 4.136, "c": 6.535, "beta": 106.16}, "sites": [["Ni", "2a", 0, 0, 0], ["Mn", "4i", 0.0927, 0, 0.4582], ["Mn", "4i", 0.1803, 0, 0.9165], ["Mn", "4i", 0.2731, 0, 0.3564], ["Mn", "4i", 0.3613, 0, 0.8115], ["Mn", "4i", 0.4572, 0, 0.2683], ["N", "4i", 0.0464, 0, 0.7287], ["N", "4i", 0.1364, 0, 0.1943], ["N", "4i", 0.3195, 0, 0.0792], ["N", "4i", 0.4035, 0, 0.5449]], "relaxed_in": "r²SCAN", "starting_structure": "a calculated one from the Alexandria database"}, "ground_state": {"method": "r²SCAN", "program": "dft", "energy_above_hull_meV_per_atom": 55, "magnetic_order": "antiferromagnetic"}, "notes_on_the_results": {"notes": ["In the calculated order, spins are opposed in all of the Mn2–Mn3 pairs at 2.82 Å and in all of the Mn2–Ni pairs at 2.85 Å. An element's sites are numbered as they come in the structure. The real crystal's pattern can be another.", "It isn't an altermagnet, since a translation takes one spin's atoms to the other's, which makes the two spins' bands the same at every k-point. None of the orders that were searched is one."]}}